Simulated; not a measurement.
{"formula": "Sc6Co2Au", "space_group": "Immm", "property": "relaxed structure and formation energy", "method": {"name": "r²SCAN", "program": "our DFT code", "known_error": "On magnetic metals in our tests, it missed measured formation enthalpies by 0.08 eV per atom and volumes by 2% on average. Its competing phases and elements may have used any of our builds. Put on one zero, their energies agreed within 0.13 meV per atom in nine of ten, but about one magnetic run in fifty ended in another state."}, "notes": ["A learned potential took the relaxation's first steps, and DFT finished it. No distortion of lower symmetry was looked for, except any that an order of spins or orbitals brings, so the crystal may be unstable against one.", "The values with spin–orbit coupling rest on a further run, with no atom moved and the spins started along c. All the others leave it out. In our tests on six compounds, our DFT code and VASP differed by 0.01 eV per atom on average in the coupling's effect on the formation energy.", "The hull is built from a list of measured and predicted phases of these elements, in the same method. Most of those were relaxed by a learned potential and then loosely by DFT, which in a few left the potential's cell as it was.", "In our tests the cohesive energies of 22 transition metals missed by 0.4 eV per atom on average, and a compound carries its elements' errors in proportion.", "The states at the Fermi level are averaged over about 0.1 eV.", "A label such as Sc1 counts that element's sites, in the structure's order.", "The formation energy is relative to hcp Sc (ferromagnetic in r²SCAN, unlike the real metal; the moments lower that metal by about 40 meV per Sc atom), ferromagnetic fcc Co (lower in r²SCAN than its usual form) and fcc Au.", "Our list of phases has no other structure of this formula, so none was compared.", "r²SCAN puts the magnetic metals Cr, Fe and Co too low in energy beside many of their compounds, so one that has been made can seem unstable, most of all where that element is among its competing phases. In our tests, the formation energies of CoSb, Co₂P, Zr₂Co, HfCo₂, FeGe, FeSi and Cr₃Si lay about 0.1 to 0.2 eV per atom above measured ones, but those of Pt's alloys with Cr or Fe (CrPt₃, FePt, FePt₃ and Fe₃Pt) lay about as far below."], "caution": "Some of these results are doubtful; see the notes after them.", "values": {"formation_energy_eV_per_atom": -0.327, "energy_above_hull_meV_per_atom": 43, "cohesive_energy_eV_per_atom": 4.44, "band_gap_eV": 0.0, "states_at_fermi_level_per_eV_per_atom": 0.84, "unenhanced_sommerfeld_coefficient_mJ_per_K2_per_mol_of_atoms": 1.98, "density_g_per_cm3": 5.56, "volume_Å3_per_atom": 19.4, "magnetic_order": "antiferromagnetic", "kind_of_order_is_decided_in_this_method": true, "net_moment_μB_per_formula_unit": 0.0, "formation_energy_with_spin_orbit_eV_per_atom": -0.34, "band_gap_with_spin_orbit_eV": 0.0, "states_at_fermi_level_with_spin_orbit_per_eV_per_atom": 0.83, "dimensions_of_bonding": 3, "is_polar": false, "nearest_neighbours_Å": {"Co–Co": 2.17, "Sc–Co": 2.54, "Sc–Au": 2.83}, "neighbours": {"Sc1": "3 Co (1 at 2.54 and 2 at 2.68 Å), 1 Au at 3.10 Å and 10 Sc at 3.15 to 3.42 Å", "Sc2": "2 Co at 2.57 and 2.94 Å, 2 Au at 2.83 and 2.92 Å and 9 Sc at 3.20 to 3.47 Å", "Sc3": "3 Co (2 at 2.73 and 1 at 2.80 Å), 2 Au at 2.92 and 3.37 Å and 9 Sc at 3.20 to 3.42 Å", "Co1": "8 Sc (2 at 2.57, 4 at 2.68 and 2 at 2.80 Å), 1 Co at 2.78 Å and 1 Au at 3.00 Å", "Co2": "1 Co at 2.17 Å and 8 Sc (2 at 2.54, 4 at 2.73 and 2 at 2.94 Å)", "Au1": "8 Sc (4 at 2.83 and 4 at 2.92 Å) and 2 Co at 3.00 Å", "Au2": "12 Sc (4 at 2.92, 4 at 3.10 and 4 at 3.37 Å) [icosahedron]"}, "lowest_mixture_of_other_formulas": [{"formula": "ScCo", "space_group": "Pm-3m", "share_of_atoms": 0.444, "formation_energy_eV_per_atom": -0.295, "structure_is_from": "the Materials Project"}, {"formula": "Sc2Au", "space_group": "Pnma", "share_of_atoms": 0.333, "formation_energy_eV_per_atom": -0.715, "structure_is_from": "the Materials Project"}, {"formula": "Sc", "share_of_atoms": 0.222}], "energy_above_that_mixture_meV_per_atom": 43}, "structure": {"cell": {"a": 8.786, "b": 8.673, "c": 9.163}, "sites": [["Sc", "8l", 0, 0.1921, 0.1719], ["Sc", "8m", 0.3025, 0, 0.2442], ["Sc", "8n", 0.3159, 0.2801, 0], ["Co", "4e", 0.1581, 0, 0], ["Co", "4i", 0, 0, 0.3818], ["Au", "2b", 0, 0.5, 0.5], ["Au", "2d", 0.5, 0, 0.5]], "relaxed_in": "r²SCAN", "before_relaxation": {"source": "a calculated one from the Alexandria database", "space_group": "Immm", "cell": {"a": 8.645, "b": 8.748, "c": 9.247}, "sites": [["Sc", "8l", 0, 0.1946, 0.1744], ["Sc", "8m", 0.2996, 0, 0.2425], ["Sc", "8n", 0.3151, 0.2806, 0], ["Co", "4e", 0.1566, 0, 0], ["Co", "4i", 0, 0, 0.3786], ["Au", "2b", 0, 0.5, 0.5], ["Au", "2d", 0.5, 0, 0.5]]}}, "notes_on_the_results": {"notes": ["DFT often gives a metal weak moments that the real one lacks, so this one's may not be real."]}, "run_times": {"relaxation_and_ground_state": ["The learned potential PET-OMat, first guess at the structure, which DFT may not use (18 atoms): 10 s on 4 vCPUs (Intel Xeon).", "Our DFT code, r²SCAN single point, 3 runs (18 atoms): from 19 s (108 k-points, light settings) to 61 s (3×3×3 k-mesh, spin-polarised) on 4 vCPUs, summing to 1.8 min.", "Our DFT code, r²SCAN single point, 14 runs (spin-polarised): from 21 s (18 atoms, 96 k-points, light settings) to 1.9 min (36 atoms, 48 k-points, light settings) on 16 vCPUs (AMD EPYC), summing to 12 min.", "Our DFT code, r²SCAN relaxation, 3 runs (spin-polarised, 5 steps): from 40 s (18 atoms, 108 k-points) to 69 s (36 atoms, 54 k-points) on 16 vCPUs (AMD EPYC), summing to 2.7 min.", "Our DFT code, r²SCAN single point with band energies (36 atoms, 128 k-points, bands at 92 k-points, spin-polarised): 3.0 min on 16 vCPUs (AMD EPYC).", "Our DFT code, r²SCAN single point with density of states (36 atoms, 36 k-points, 288-point k-mesh for the density of states, spin-polarised): 72 s on 16 vCPUs (Intel Xeon).", "Our DFT code, r²SCAN+SOC single point with density of states (36 atoms, 36 k-points, 288-point k-mesh for the density of states): 10 min on 16 vCPUs (Intel Xeon).", "Together these used 7.8 vCPU-hours."]}}